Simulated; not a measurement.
{"formula": "Co4Al11", "space_group": "P-1", "property": "electric field gradients and quadrupole couplings", "method": {"name": "r²SCAN", "program": "dft", "known_error": "In our tests on 74 crystals, 83 quadrupole couplings of various elements lay typically 10% from the measured ones, and within 25% four times in five, though small ones can be far off."}, "notes": ["The gradients are for atoms at rest. Vzz is the tensor's principal value of largest size. A coupling is the size of eQVzz/h, for the isotope's tabulated quadrupole moment Q (Stone, IAEA, INDC(NDS)-0833, 2021). A site's number counts its element's sites in the structure's order.", "The remaining notes are on the crystal's structure and ground state.", "r²SCAN puts the magnetic metals Cr, Fe and Co too low in energy beside many of their compounds, so one that has been made can seem unstable, most of all where that element is among its competing phases."], "caution": "Some of these results are doubtful; see the notes after them.", "values": {"sites": {"Co1": {"Vzz_1e21_V_per_m2": 1.95, "asymmetry": 0.33, "isotope": "59Co", "quadrupole_coupling_size_MHz": 19.8, "highest_NQR_line_MHz": 4.18}, "Co2": {"Vzz_1e21_V_per_m2": 0.68, "asymmetry": 0.69, "isotope": "59Co", "quadrupole_coupling_size_MHz": 6.88, "highest_NQR_line_MHz": 1.4}, "Al1": {"Vzz_1e21_V_per_m2": -3.97, "asymmetry": 0.64, "Vzz_axis": "towards a neighbouring Co", "isotope": "27Al", "quadrupole_coupling_size_MHz": 14.1, "highest_NQR_line_MHz": 3.95}, "Al2": {"Vzz_1e21_V_per_m2": 2.89, "asymmetry": 0.55, "Vzz_axis": "at 74° to its shortest bond (to Co)", "isotope": "27Al", "quadrupole_coupling_size_MHz": 10.3, "highest_NQR_line_MHz": 2.92}, "Al3": {"Vzz_1e21_V_per_m2": -4.34, "asymmetry": 0.32, "Vzz_axis": "towards a neighbouring Co", "isotope": "27Al", "quadrupole_coupling_size_MHz": 15.4, "highest_NQR_line_MHz": 4.52}, "Al4": {"Vzz_1e21_V_per_m2": 2.12, "asymmetry": 0.92, "Vzz_axis": "at 69° to its shortest bond (to Co)", "isotope": "27Al", "quadrupole_coupling_size_MHz": 7.52, "highest_NQR_line_MHz": 2.01}, "Al5": {"Vzz_1e21_V_per_m2": -2.18, "asymmetry": 0.2, "Vzz_axis": "at 17° to its shortest bond (to Co)", "isotope": "27Al", "quadrupole_coupling_size_MHz": 7.72, "highest_NQR_line_MHz": 2.3}, "Al6": {"Vzz_1e21_V_per_m2": -1.96, "asymmetry": 0.52, "Vzz_axis": "at 29° to its shortest bond (to Co)", "isotope": "27Al", "quadrupole_coupling_size_MHz": 6.94, "highest_NQR_line_MHz": 1.99}}}, "structure": {"cell": {"a": 4.802, "b": 4.878, "c": 9.13, "alpha": 89.17, "beta": 74.49, "gamma": 78.88}, "sites": [["Co", "2i", 0.2429, 0.6864, 0.1384], ["Co", "2i", 0.4564, 0.3793, 0.3726], ["Al", "1a", 0, 0, 0], ["Al", "2i", 0.0706, 0.4916, 0.6222], ["Al", "2i", 0.1448, 0.9769, 0.7144], ["Al", "2i", 0.2408, 0.4537, 0.8759], ["Al", "2i", 0.3265, 0.887, 0.4107], ["Al", "2i", 0.4005, 0.1699, 0.1347]], "relaxed_in": "r²SCAN", "starting_structure": "a guess, made by putting other elements into another crystal's structure, and relaxing or resizing it with learned potentials"}, "ground_state": {"method": "r²SCAN", "program": "dft", "energy_above_hull_meV_per_atom": 75, "magnetic_order": "none"}, "notes_on_the_results": {"notes": ["By Löwdin's projections, Al1's p orbital along the axis of Vzz holds 0.85 electrons, and the two across it 0.70 each on average; Al2's p orbital along the axis of Vzz holds 0.65 electrons, and the two across it 0.81 each on average; Al3's p orbital along the axis of Vzz holds 0.87 electrons, and the two across it 0.68 each on average. These counts move charge from anions to cations, so they compare only between sites with like neighbours, and to about 0.03 electron. In our tests an imbalance of under 0.2 electron followed the gradient poorly.", "At Co1 and Co2, a coarser mesh of k-points may change the gradient by up to a quarter, or by 0.04 × 10²¹ V/m² where it is small.", "Where the asymmetry is near 1, Vzz's sign and axis say little."]}, "run_times": {"this_property": ["r²SCAN single point with electric field gradients, 2 runs (15 atoms): 23 s (480 k-points) and 36 s (1,014 k-points) on 16 vCPUs (AMD EPYC).", "r²SCAN single point (15 atoms, 480 k-points): 25 s on 16 vCPUs (AMD EPYC).", "Together these used 22 vCPU-minutes."]}}